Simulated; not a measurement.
{"subject": "Diffusion of one Y adatom on Ta(110)", "series": ["Adatoms on Ta(110), in which the adatom changes", "Y adatoms on metals' bcc (110) faces, in which the substrate's metal changes"], "substrate": "The cell has Ta₆₄ and one adatom, in 11.41 × 11.41 Å at 109°, and is 22.5 Å high. It was cut from the bcc crystal (a = 3.294 Å in r²SCAN+rVV10), with close-packed rows along x, and its lowest 32 atoms are held. The clean slab was relaxed in each semilocal method, also from one random shake, which found nothing lower by over 0.02 eV. No other reconstruction was tried, whatever the real face does.", "method": {"r²SCAN+rVV10": "Plane-wave PAW in the DFT code, with a cutoff of 450 eV (the middle of a smooth one), 3 × 3 k-points centred on Γ, Gaussian smearing of 0.15 eV extrapolated to zero, and a dipole correction. Sites and saddles were run without spin, unless a test of each found a lower magnetic state. Each site and saddle is converged to 0.03 eV/Å on DFT's own forces, and each saddle's DFT curvature along its path is negative or nearly zero, unless a doubt says otherwise. Forces had an SCF tolerance of 1e-6 eV an atom, which is looser than the default. Each energy had the default, and the program's search for lower electronic states.", "PBEsol": "Converged in the same way at its own lattice constant (-0.4%), with a cutoff of 420 eV. Its points began at r²SCAN+rVV10's, and it had no search of its own for other sites or paths.", "RPBE": "Converged in the same way at its own lattice constant (+1.4%), with a cutoff of 420 eV. Its points began at r²SCAN+rVV10's, and it had no search of its own for other sites or paths.", "search": "The learned potential PET-MAD-S v1.6.0 and then PET-OMat-S v1.0.0, corrected to this case's 13 r²SCAN+rVV10 points, proposed the structures. From 6 unlike places it found 1 site and traced 2 paths between sites, and 4 exchanges with one surface atom, of which DFT followed the lowest if it came within about 0.6 eV of the hops. Every energy here is DFT's, but which sites a saddle joins, and the stability of each point in other directions, rest on that corrected potential. An exchange that DFT didn't follow can still end far below the adatom's lowest site.", "left_out": "The energies have no zero-point or thermal part, and no spin–orbit coupling. The cell is neutral, and the surface has no defects but those named."}, "known_errors": ["Against 87 measured barriers on flat faces, mostly of metals, r²SCAN+rVV10's median error is 26% (0.08 eV), more often too high than too low, which misses our mark of 20%. Between cases that share an adatom or a substrate and differ by over 0.1 eV, it has the right order in 169 of 186 pairs, with a mean error of 47% of the mean difference. The measurements have errors too, and those of different laboratories sometimes differ severalfold. On the 67 that all three have, the median errors are 25% in r²SCAN+rVV10, 26% in PBEsol and 19% in RPBE.", "Against 26 measured adsorption energies of metal atoms, nearly all on metals, r²SCAN+rVV10's median error is 26% (0.53 eV; always guessing the measured median gives 15%), and it binds too strongly in 21. That misses our mark of 10%.", "A harder search from other starts, begun on another potential, was made for 24 random cases of this sort. It changed none of 31 barriers by over 0.03 eV, and 2 more had a value in only one of the searches. Rearranged structures are only met by chance, and it met one over 0.1 eV below the usual search's lowest in 1 of those cases. In one its lowest site was 1.6 eV (20%) higher.", "In 15 random cases on flat metals, two more layers with a finer k-mesh and more vacuum changed barriers by a mean of 0.01 eV (2% of their mean size) and at most 0.03 eV, and adsorption energies by a mean of 0.04 eV (1% or less of their mean size) and at most 0.14 eV. In 1 case the larger cell gave no barrier. In one more the two cells' lowest sites were unlike structures, 2.8 eV apart.", "In 11 random cases on flat metals, a wider cell changed barriers by a mean of 0.01 eV (3% of their mean size) and at most 0.07 eV, and adsorption energies by a mean of 0.04 eV (1% of their mean size) and at most 0.11 eV. In one more the two cells' lowest sites were unlike structures, 1.1 eV apart."], "meanings": "An adsorption energy is from the clean slab and the free atom, and is negative where the atom binds. A barrier for hopping is the highest saddle on the lowest route that was found from the adatom's lowest site to a copy of it, less that site's energy. A structure counts as rearranged, and not as a site, if an atom of the slab has left its place, or if the adatom lies over 2 Å below where it would touch the slab from above (by covalent radii).", "energies_eV": {"barrier for hopping, in the easiest direction": {"r²SCAN+rVV10": 0.086, "PBEsol": 0.105, "RPBE": 0.113}, "adsorption energy": {"r²SCAN+rVV10": -5.081, "PBEsol": -5.199, "RPBE": -4.362}}, "agreement_between_methods": ["The barrier for hopping spans 0.027 eV among these 3 methods, or 27% of their mean size.", "The adsorption energy spans 0.837 eV among these 3 methods, or 17% of their mean size.", "They agree on the sign of each energy that more than one of them gives."], "rates_per_second": {"about": "At 25, 100, 250 and 400 °C, for crossing one copy of that saddle from the site that its barrier counts from, by transition-state theory with no tunnelling or recrossing. Every method takes r²SCAN+rVV10's prefactors, which treat the adatom alone, on a held slab, as a quantum harmonic oscillator. The prefactors haven't been checked against measurements, and an error of 0.1 eV in a barrier changes a rate 49-fold at 25 °C and 5.6-fold at 400 °C.", "hopping, in the easiest direction": {"prefactor": "1.4e12, 1.4e12, 1.4e12, 1.4e12 (from vibrations of 1.3, 1.6 and 4.8 THz at the site, and 1.4 and 4.8 THz across the saddle)", "note": "The barrier is under 3 kT from 100 °C in r²SCAN+rVV10, and from 250 °C in PBEsol and RPBE. The motion is then no longer by separate hops, and the rate is only a scale.", "r²SCAN+rVV10": "5.1e10, 9.9e10, 2.1e11, 3.3e11", "PBEsol": "2.4e10, 5.5e10, 1.4e11, 2.4e11", "RPBE": "1.8e10, 4.3e10, 1.2e11, 2.0e11", "fastest_over_slowest": "2.9, 2.3, 1.8, 1.6"}}, "routes_in_r²SCAN+rVV10": {"barrier for hopping, in the easiest direction": "Routes of this height span the whole plane. On the corrected potential one of them has 1 move, of 2.9 Å, and advances by (-2.9, 0.0) Å."}, "sites_and_saddles_in_r²SCAN+rVV10": {"lowest site": {"place": "a long bridge (the lattice's own site)", "nearest_neighbours_A": "2 Ta at 2.94, 2 Ta at 3.32", "height_over_the_clean_slab's_outermost_atom_A": 2.38, "most_displaced_atom_of_the_slab": "Ta, by 0.06 Å", "adatom's_Bader_charge_e": 1.12, "adatom's_Hirshfeld_moment_muB": 0.0, "change_in_the_work_function_eV": -1.18, "atoms_around_the_adatom_A": "Y 0.00 0.00 0.00; Ta -0.96 -1.35 -2.43; Ta 0.96 1.37 -2.42; Ta 1.91 -1.34 -2.36; Ta -1.90 1.36 -2.36; Ta 0.00 0.01 -4.63; Ta 0.03 -4.00 -2.34; Ta -3.79 -1.30 -2.34; Ta 3.79 1.32 -2.34; Ta -0.03 4.02 -2.34"}, "saddle of the hop": {"energy_over_the_lowest_site_eV": 0.086, "place": "a short bridge", "nearest_neighbours_A": "1 Ta at 2.87, 1 Ta at 2.90", "height_over_the_clean_slab's_outermost_atom_A": 2.39, "most_displaced_atom_of_the_slab": "Ta, by 0.12 Å", "adatom's_Bader_charge_e": 1.1, "adatom's_Hirshfeld_moment_muB": 0.0, "change_in_the_work_function_eV": -1.19, "adatom's_rough_share_of_the_motion_along_the_path": 0.96, "atoms_around_the_adatom_A": "Y 0.00 0.00 0.00; Ta -0.55 1.35 -2.48; Ta 0.55 -1.42 -2.47; Ta 2.31 1.23 -2.33; Ta -2.31 -1.30 -2.32; Ta -3.38 1.31 -2.34; Ta 3.37 -1.38 -2.34"}}, "clean_surface": {"work_function_eV": {"r²SCAN+rVV10": 4.99, "PBEsol": 4.88, "RPBE": 4.65}, "top_layer's_d_band_centre_from_the_Fermi_level_eV": {"r²SCAN+rVV10": {"Ta": 1.23}}}, "free_atom": {"moment_muB": {"r²SCAN+rVV10": 1.0, "PBEsol": 1.0, "RPBE": 1.0}}, "run_times": ["r²SCAN+rVV10 relaxation of a bulk metal in the DFT code (1 atoms): 12 s on 8 vCPUs (AMD EPYC).", "r²SCAN+rVV10 relaxation of a clean slab (64 atoms): 846 s on 16 vCPUs (AMD EPYC).", "search for sites and paths on the learned potential PET-MAD-S v1.6.0 (65 atoms): 396 s on 8 vCPUs (Intel Xeon).", "r²SCAN+rVV10 single points that steer the search in the DFT code, 3 runs (65 atoms): 22 to 27 s each on one H100.", "search for sites and paths on the learned potential PET-OMat-S v1.0.0, corrected to the DFT points so far, 2 runs (65 atoms): 120 to 196 s each on 8 vCPUs (Intel Xeon).", "r²SCAN+rVV10 points that settle a minimum, and its search for lower states, in the DFT code (65 atoms): 64 s on one H100.", "r²SCAN+rVV10 points that settle a saddle, and its search for lower states, in the DFT code (65 atoms): 70 s on one H100.", "r²SCAN+rVV10 single point of a clean slab, with the search for lower states, in the DFT code (64 atoms): 767 s on 16 vCPUs (AMD EPYC).", "r²SCAN+rVV10 states of a free atom in the DFT code (1 atoms): 132 s on 8 vCPUs (Intel Xeon).", "r²SCAN+rVV10 single points for the adatom's vibrations in the DFT code, 2 runs (65 atoms): 29 to 38 s each on one H100.", "PBEsol relaxation of a bulk metal in the DFT code (1 atoms): 8 s on 8 vCPUs (AMD EPYC).", "PBEsol relaxation of a clean slab, 2 runs (64 atoms): 30 to 420 s each on 16 vCPUs (AMD EPYC).", "PBEsol single point of a clean slab, with the search for lower states, in the DFT code (64 atoms): 391 s on 16 vCPUs (AMD EPYC).", "PBEsol states of a free atom in the DFT code (1 atoms): 35 s on 8 vCPUs (Intel Xeon).", "PBEsol points that settle a minimum, and its search for lower states, in the DFT code (65 atoms): 34 s on one H100.", "PBEsol points that settle a saddle, and its search for lower states, in the DFT code (65 atoms): 76 s on one H100.", "RPBE relaxation of a bulk metal in the DFT code (1 atoms): 9 s on 8 vCPUs (AMD EPYC).", "RPBE relaxation of a clean slab, 2 runs (64 atoms): 38 to 529 s each on 16 vCPUs (AMD EPYC).", "RPBE single point of a clean slab, with the search for lower states, in the DFT code (64 atoms): 413 s on 16 vCPUs (AMD EPYC).", "RPBE states of a free atom in the DFT code (1 atoms): 20 s on 8 vCPUs (AMD EPYC).", "RPBE points that settle a minimum, and its search for lower states, in the DFT code (65 atoms): 36 s on one H100.", "RPBE points that settle a saddle, and its search for lower states, in the DFT code (65 atoms): 82 s on one H100."]}